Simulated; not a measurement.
{"formula": "Y2Hf2Sn2N", "space_group": "I4/mmm", "property": "orbital make-up of the electronic states", "method": {"name": "r²SCAN, with Löwdin's projections of the states", "program": "our DFT code", "known_error": "In our tests on 61 crystals, our DFT code and VASP agreed within 0.05 eV on a centre and 1 point on a share nine times in ten, but another choice of orbitals often changes a share by 10 to 60% of itself, and typically moves a centre by 0.1 eV, or by 0.3 for an early metal's d and 0.7 for a metal's p."}, "notes": ["Our DFT code projects the states on free atoms' orbitals, made orthogonal by Löwdin's method, and our own script averages over energy, so counts and shares are approximate.", "A shell's centre is the mean energy of the middle 80% of its filled states, over all its element's atoms, and its marks are the means around their 10% and 90% points. Its count includes its share of the bonds, so a formally empty shell has one too.", "What a shell has below the lowest energy that is counted, as in the 2s bands of N, O and F, is left out, so its count can be short.", "Energies are from the Fermi level, and states are counted down to −12 eV, or −17 for Sn 5s. A shell may have gaps between its marks, so its centre is a mean and needn't be a level. Weight in a distant band can pull a mark far out, and the centre too.", "Densities of states are of both spins, and are converged to about 5%, except beside narrow peaks and in dips. Those at the Fermi level are averaged over about 0.1 eV, so beside a steep edge they take in its tail.", "The rest of the states lies in shells that aren't named, such as most elements' outer s, or in no orbital, as between the atoms. Most metals' empty p shells aren't projected on, so their neighbours' counts and shares take in part of that weight.", "The d shell of Y is wide enough to take in part of the neighbours' states, so its weight in the filled states and at the Fermi level can be too high.", "These states are calculated without spin–orbit coupling, which would split Hf 5d and Sn 5p."], "values": {"filled_shells": {"Y 4d": {"electrons_per_atom": 2.1, "centre_eV": -2.11, "lower_mark_eV": -6.4, "upper_mark_eV": -0.1}, "Hf 5d": {"electrons_per_atom": 2.8, "centre_eV": -2.86, "lower_mark_eV": -6.6, "upper_mark_eV": -0.3}, "Sn 5s": {"electrons_per_atom": 1.3, "centre_eV": -8.05, "lower_mark_eV": -8.8, "upper_mark_eV": -5.5}, "Sn 5p": {"electrons_per_atom": 3.1, "centre_eV": -2.62, "lower_mark_eV": -4.2, "upper_mark_eV": -1.5}, "N 2p": {"electrons_per_atom": 4.1, "centre_eV": -5.06, "lower_mark_eV": -6.4, "upper_mark_eV": -3.5}}, "states_at_the_fermi_level_per_eV_per_atom": 0.69, "mean_states_per_eV_per_atom_in_ranges_from_the_fermi_level": {"−1.5 to 0 eV": 0.35, "−0.3 to 0 eV": 0.74, "0 to 0.3 eV": 0.65, "0 to 1.5 eV": 0.62}, "shares_at_the_fermi_level_percent": {"Y 4d": 49, "Hf 5d": 34, "Sn 5p": 10, "N 2p": 2, "the rest": 4}, "states_at_the_fermi_level_per_eV_per_atom_of_its_element": {"Y 4d": 1.19, "Hf 5d": 0.82, "Sn 5s": 0.008, "Sn 5p": 0.25, "N 2p": 0.1}}, "structure": {"cell": {"a": 4.389, "c": 16.045}, "sites": [["Y", "4e", 0, 0, 0.1649], ["Hf", "4c", 0, 0.5, 0], ["Sn", "4e", 0, 0, 0.3644], ["N", "2a", 0, 0, 0]], "relaxed_in": "r²SCAN", "starting_structure": "a calculated one from the Alexandria database"}, "ground_state": {"method": "r²SCAN", "program": "our DFT code", "energy_above_hull_meV_per_atom": 38, "magnetic_order": "none"}, "notes_on_the_results": {"notes": ["Within 1.5 eV of the Fermi level the density of states, per eV and atom and averaged over about 0.1 eV, is highest (0.77) at −0.15 eV. Within 1.5 eV of the Fermi level it is lowest (0.068) at −0.95 eV."]}, "run_times": {"this_property": ["Our DFT code, r²SCAN single point with density of states (7 atoms, 9×9×9 k-mesh, 16×16×16 k-mesh for the density of states): 21 s on 16 vCPUs (AMD EPYC)."]}}